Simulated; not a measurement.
{"series": "added HF, on bare InP(110)", "what_changes": "the coverage", "about": "These values are gathered from the members' own records, and the series may have further members that aren't given here. A pair of members is compared in the methods that have both. The methods disagree on it if two put it in opposite orders, each by more than any stated margin, and it's otherwise too close to tell if one is within that margin. Signs are counted likewise. A percentage is null where the mean size is within the margin. Agreement between methods doesn't show that they're right.", "quantities": [{"quantity": "the mean energy of HF(g) → HF(surface, split or whole), in eV", "methods_and_checks": ["r²SCAN+rVV10, on the lowest structures that a search on learned potentials and DFT's relaxations found. A mean or a change counts from the starting surface. RPBE, rev-vdW-DF2 and HSE06 are single points on the r²SCAN+rVV10 structures and lattice, and of those only rev-vdW-DF2 has dispersion. The cell keeps the untreated lattice, so a modified layer can be strained. Energies have no zero-point, thermal or spin–orbit terms, and none is a barrier. Against measurements, r²SCAN+rVV10 overbound atoms on metals by a mean 12% of their bonds (28% for halogens), where RPBE erred by 5%, and its shifts of levels were off by 38%. Both missed our marks. No binding energy was checked on a semiconductor."], "members": [{"member": "0.7 per nm², or 1/6 for each (1×1) cell of the unreconstructed face", "note": "The added atoms lie on the surface, and break none of its back bonds. Still whole: 0 of the 1 HF.", "r²SCAN+rVV10": -0.96, "RPBE": -0.58, "rev-vdW-DF2": -0.81, "HSE06": -0.72}, {"member": "2.0 per nm², or 1/2 for each (1×1) cell of the unreconstructed face", "note": "Back bonds broken in the cell: 2. Added atoms that lie beneath a neighbour: 3. Atoms other than H, N, O, S and halogens that lie over 1.2 Å from the starting places that they best match: 2 P (up to 2.3 Å). Still whole: 0 of the 3 HF.", "r²SCAN+rVV10": -1.19, "RPBE": -0.68, "rev-vdW-DF2": -0.97, "HSE06": -0.85}, {"member": "4.1 per nm², or 1 for each (1×1) cell of the unreconstructed face", "note": "Back bonds broken in the cell: 2. Added atoms that lie beneath a neighbour: 2. Atoms other than H, N, O, S and halogens that lie over 1.2 Å from the starting places that they best match: 2 P (up to 2.4 Å). Still whole: 0 of the 6 HF.", "r²SCAN+rVV10": -1.21, "RPBE": -0.7, "rev-vdW-DF2": -1.0, "HSE06": -0.9}, {"member": "6.1 per nm², or 3/2 for each (1×1) cell of the unreconstructed face", "note": "The added atoms lie on the surface, and break none of its back bonds. Still whole: 3 of the 9 HF.", "r²SCAN+rVV10": -1.08, "RPBE": -0.58, "rev-vdW-DF2": -0.89, "HSE06": -0.8}, {"member": "8.2 per nm², or 2 for each (1×1) cell of the unreconstructed face", "note": "Back bonds broken in the cell: 12. Added atoms that lie beneath a neighbour: 10. Atoms other than H, N, O, S and halogens that lie over 1.2 Å from the starting places that they best match: 1 In (up to 1.7 Å) and 6 P (up to 3.1 Å; 5 lifted by over 1.5 Å, and at most 2.2). Still whole: 0 of the 12 HF. New bonds among the surface's own atoms: 1 In–P.", "r²SCAN+rVV10": -1.03, "RPBE": -0.57, "rev-vdW-DF2": -0.84, "HSE06": -0.7}], "agreement": {"margin": 0.03, "all methods": {"on_each_member's_sign": {"agree": 5, "disagree": 0}, "on_each_pair's_order": {"agree": 6, "disagree": 0, "too_close_to_tell": 4}}, "RPBE against r²SCAN+rVV10": {"on_each_member's_sign": {"agree": 5, "disagree": 0}, "on_each_pair's_order": {"agree": 6, "disagree": 0, "too_close_to_tell": 4}, "mean_difference": 0.472, "mean_absolute_difference_as_percent_of_the_mean_size": 43.1, "mean_absolute_difference_in_changes_between_members_as_percent_of_their_mean_size": 47.0}, "rev-vdW-DF2 against r²SCAN+rVV10": {"on_each_member's_sign": {"agree": 5, "disagree": 0}, "on_each_pair's_order": {"agree": 8, "disagree": 0, "too_close_to_tell": 2}, "mean_difference": 0.192, "mean_absolute_difference_as_percent_of_the_mean_size": 17.6, "mean_absolute_difference_in_changes_between_members_as_percent_of_their_mean_size": 24.2}, "HSE06 against r²SCAN+rVV10": {"on_each_member's_sign": {"agree": 5, "disagree": 0}, "on_each_pair's_order": {"agree": 8, "disagree": 0, "too_close_to_tell": 2}, "mean_difference": 0.3, "mean_absolute_difference_as_percent_of_the_mean_size": 27.4, "mean_absolute_difference_in_changes_between_members_as_percent_of_their_mean_size": 37.9}}}, {"quantity": "the rise of the vacuum level over the slab's inside, in eV", "methods_and_checks": [{"for": ["0.7 per nm², or 1/6 for each (1×1) cell of the unreconstructed face", "6.1 per nm², or 3/2 for each (1×1) cell of the unreconstructed face"], "about": "r²SCAN+rVV10, on the lowest structures that a search on learned potentials and DFT's relaxations found. A mean or a change counts from the starting surface. RPBE, rev-vdW-DF2 and HSE06 are single points on the r²SCAN+rVV10 structures and lattice, and of those only rev-vdW-DF2 has dispersion. The cell keeps the untreated lattice, so a modified layer can be strained. Energies have no zero-point, thermal or spin–orbit terms, and none is a barrier. Against measurements, r²SCAN+rVV10 overbound atoms on metals by a mean 12% of their bonds (28% for halogens), where RPBE erred by 5%, and its shifts of levels were off by 38%. Both missed our marks. No binding energy was checked on a semiconductor."}, {"for": ["2.0 per nm², or 1/2 for each (1×1) cell of the unreconstructed face", "4.1 per nm², or 1 for each (1×1) cell of the unreconstructed face", "8.2 per nm², or 2 for each (1×1) cell of the unreconstructed face"], "about": "r²SCAN+rVV10, on the lowest structures that a search on learned potentials and DFT's relaxations found. A mean or a change counts from the starting surface. RPBE, rev-vdW-DF2 and HSE06 are single points on the r²SCAN+rVV10 structures and lattice, and of those only rev-vdW-DF2 has dispersion. The cell keeps the untreated lattice, so a modified layer can be strained. Energies have no zero-point, thermal or spin–orbit terms, and none is a barrier. Against measurements, r²SCAN+rVV10 overbound atoms on metals by a mean 12% of their bonds (28% for halogens), where RPBE erred by 5%, and its shifts of levels were off by 38%. Both missed our marks. No binding energy was checked on a semiconductor. A rebuilt layer's shift of levels depends on the structure that its search ended in, which all the methods share. In 76 such layers a second search moved it by a mean 22% (0.24 eV) in r²SCAN+rVV10, and by up to 2 eV, with a change of sign. It moved 78 plain overlayers' shifts by a mean 4%, and seven of those by 0.05 to 0.5 eV."}], "members": [{"member": "0.7 per nm², or 1/6 for each (1×1) cell of the unreconstructed face", "r²SCAN+rVV10": 0.26, "RPBE": 0.26, "rev-vdW-DF2": 0.26, "HSE06": 0.28}, {"member": "2.0 per nm², or 1/2 for each (1×1) cell of the unreconstructed face", "r²SCAN+rVV10": -0.17, "RPBE": -0.14, "rev-vdW-DF2": -0.16, "HSE06": -0.15}, {"member": "4.1 per nm², or 1 for each (1×1) cell of the unreconstructed face", "r²SCAN+rVV10": 0.14, "RPBE": 0.19, "rev-vdW-DF2": 0.18, "HSE06": 0.18}, {"member": "6.1 per nm², or 3/2 for each (1×1) cell of the unreconstructed face", "r²SCAN+rVV10": 0.43, "RPBE": 0.48, "rev-vdW-DF2": 0.53, "HSE06": 0.51}, {"member": "8.2 per nm², or 2 for each (1×1) cell of the unreconstructed face", "r²SCAN+rVV10": 0.28, "RPBE": 0.33, "rev-vdW-DF2": 0.26, "HSE06": 0.35}], "agreement": {"margin": 0.03, "all methods": {"on_each_member's_sign": {"agree": 5, "disagree": 0}, "on_each_pair's_order": {"agree": 9, "disagree": 0, "too_close_to_tell": 1}}, "RPBE against r²SCAN+rVV10": {"on_each_member's_sign": {"agree": 5, "disagree": 0}, "on_each_pair's_order": {"agree": 9, "disagree": 0, "too_close_to_tell": 1}, "mean_difference": 0.036, "mean_absolute_difference_as_percent_of_the_mean_size": 14.1, "mean_absolute_difference_in_changes_between_members_as_percent_of_their_mean_size": 9.0}, "rev-vdW-DF2 against r²SCAN+rVV10": {"on_each_member's_sign": {"agree": 5, "disagree": 0}, "on_each_pair's_order": {"agree": 9, "disagree": 0, "too_close_to_tell": 1}, "mean_difference": 0.026, "mean_absolute_difference_as_percent_of_the_mean_size": 13.3, "mean_absolute_difference_in_changes_between_members_as_percent_of_their_mean_size": 20.9}, "HSE06 against r²SCAN+rVV10": {"on_each_member's_sign": {"agree": 5, "disagree": 0}, "on_each_pair's_order": {"agree": 9, "disagree": 0, "too_close_to_tell": 1}, "mean_difference": 0.046, "mean_absolute_difference_as_percent_of_the_mean_size": 18.0, "mean_absolute_difference_in_changes_between_members_as_percent_of_their_mean_size": 12.7}}}, {"quantity": "the energy to take off InF(g), in eV", "methods_and_checks": ["r²SCAN+rVV10. Each value is one local removal from the lowest structure that a search found, with ligands from within 5 Å. What stays behind was only relaxed, so a value is an upper bound, and can jump by several eV between members with the atom that was within reach and how well its hole heals. All the methods share those structures, so their agreement doesn't make such a jump a trend in etching. None has been checked against a measurement. RPBE, rev-vdW-DF2 and HSE06 are single points on the r²SCAN+rVV10 structures and lattice, and of those only rev-vdW-DF2 has dispersion. The cell keeps the untreated lattice, so a modified layer can be strained. Energies have no zero-point, thermal or spin–orbit terms, and none is a barrier."], "members": [{"member": "0.7 per nm², or 1/6 for each (1×1) cell of the unreconstructed face", "note": "Bonds cut: 3 In–P. It had 1 of its 1 ligand already.", "r²SCAN+rVV10": 2.82, "RPBE": 1.55, "rev-vdW-DF2": 2.04, "HSE06": 2.47}, {"member": "4.1 per nm², or 1 for each (1×1) cell of the unreconstructed face", "note": "Bonds cut: 3 In–P and 1 In–F. It had 1 of its 1 ligand already.", "r²SCAN+rVV10": 3.02, "RPBE": 1.56, "rev-vdW-DF2": 2.2, "HSE06": 2.5}, {"member": "6.1 per nm², or 3/2 for each (1×1) cell of the unreconstructed face", "note": "Bonds cut: 3 In–P and 2 In–F. It had 1 of its 1 ligand already.", "r²SCAN+rVV10": 3.44, "RPBE": 1.66, "rev-vdW-DF2": 2.47, "HSE06": 2.83}], "agreement": {"margin": 0.03, "all methods": {"on_each_member's_sign": {"agree": 3, "disagree": 0}, "on_each_pair's_order": {"agree": 2, "disagree": 0, "too_close_to_tell": 1}}, "RPBE against r²SCAN+rVV10": {"on_each_member's_sign": {"agree": 3, "disagree": 0}, "on_each_pair's_order": {"agree": 2, "disagree": 0, "too_close_to_tell": 1}, "mean_difference": -1.5, "mean_absolute_difference_as_percent_of_the_mean_size": 48.6, "mean_absolute_difference_in_changes_between_members_as_percent_of_their_mean_size": 82.3}, "rev-vdW-DF2 against r²SCAN+rVV10": {"on_each_member's_sign": {"agree": 3, "disagree": 0}, "on_each_pair's_order": {"agree": 3, "disagree": 0}, "mean_difference": -0.857, "mean_absolute_difference_as_percent_of_the_mean_size": 27.7, "mean_absolute_difference_in_changes_between_members_as_percent_of_their_mean_size": 30.6}, "HSE06 against r²SCAN+rVV10": {"on_each_member's_sign": {"agree": 3, "disagree": 0}, "on_each_pair's_order": {"agree": 2, "disagree": 0, "too_close_to_tell": 1}, "mean_difference": -0.493, "mean_absolute_difference_as_percent_of_the_mean_size": 15.9, "mean_absolute_difference_in_changes_between_members_as_percent_of_their_mean_size": 41.9}}}, {"quantity": "the energy to take off In(g), in eV", "methods_and_checks": ["r²SCAN+rVV10. Each value is one local removal from the lowest structure that a search found, with ligands from within 5 Å. What stays behind was only relaxed, so a value is an upper bound, and can jump by several eV between members with the atom that was within reach and how well its hole heals. All the methods share those structures, so their agreement doesn't make such a jump a trend in etching. None has been checked against a measurement. RPBE, rev-vdW-DF2 and HSE06 are single points on the r²SCAN+rVV10 structures and lattice, and of those only rev-vdW-DF2 has dispersion. The cell keeps the untreated lattice, so a modified layer can be strained. Energies have no zero-point, thermal or spin–orbit terms, and none is a barrier."], "members": [{"member": "2.0 per nm², or 1/2 for each (1×1) cell of the unreconstructed face", "note": "Bonds cut: 3 In–P and 1 In–F.", "r²SCAN+rVV10": 4.95, "RPBE": 3.47, "rev-vdW-DF2": 4.17, "HSE06": 4.55}, {"member": "8.2 per nm², or 2 for each (1×1) cell of the unreconstructed face", "note": "Bonds cut: 2 In–P and 3 In–F. Its own record lists a doubt.", "r²SCAN+rVV10": 4.93, "RPBE": 3.85, "rev-vdW-DF2": 4.25, "HSE06": 4.8}], "agreement": {"margin": 0.03, "all methods": {"on_each_member's_sign": {"agree": 2, "disagree": 0}, "on_each_pair's_order": {"agree": 0, "disagree": 0, "too_close_to_tell": 1}}, "RPBE against r²SCAN+rVV10": {"on_each_member's_sign": {"agree": 2, "disagree": 0}, "on_each_pair's_order": {"agree": 0, "disagree": 0, "too_close_to_tell": 1}, "mean_difference": -1.28, "mean_absolute_difference_as_percent_of_the_mean_size": 25.9, "mean_absolute_difference_in_changes_between_members_as_percent_of_their_mean_size": null}, "rev-vdW-DF2 against r²SCAN+rVV10": {"on_each_member's_sign": {"agree": 2, "disagree": 0}, "on_each_pair's_order": {"agree": 0, "disagree": 0, "too_close_to_tell": 1}, "mean_difference": -0.73, "mean_absolute_difference_as_percent_of_the_mean_size": 14.8, "mean_absolute_difference_in_changes_between_members_as_percent_of_their_mean_size": null}, "HSE06 against r²SCAN+rVV10": {"on_each_member's_sign": {"agree": 2, "disagree": 0}, "on_each_pair's_order": {"agree": 0, "disagree": 0, "too_close_to_tell": 1}, "mean_difference": -0.265, "mean_absolute_difference_as_percent_of_the_mean_size": 5.4, "mean_absolute_difference_in_changes_between_members_as_percent_of_their_mean_size": null}}}, {"quantity": "the energy to take off InF₃(g), in eV", "methods_and_checks": ["r²SCAN+rVV10. Each value is one local removal from the lowest structure that a search found, with ligands from within 5 Å. What stays behind was only relaxed, so a value is an upper bound, and can jump by several eV between members with the atom that was within reach and how well its hole heals. All the methods share those structures, so their agreement doesn't make such a jump a trend in etching. None has been checked against a measurement. RPBE, rev-vdW-DF2 and HSE06 are single points on the r²SCAN+rVV10 structures and lattice, and of those only rev-vdW-DF2 has dispersion. The cell keeps the untreated lattice, so a modified layer can be strained. Energies have no zero-point, thermal or spin–orbit terms, and none is a barrier."], "members": [{"member": "2.0 per nm², or 1/2 for each (1×1) cell of the unreconstructed face", "note": "Bonds cut: 3 In–P and 5 In–F. It had 1 of its 3 ligands, and took 2 from other atoms. With the rest in its lowest known form it would be 4.38 eV in r²SCAN+rVV10.", "r²SCAN+rVV10": 4.51, "RPBE": 2.98, "rev-vdW-DF2": 3.86, "HSE06": 3.74}, {"member": "4.1 per nm², or 1 for each (1×1) cell of the unreconstructed face", "note": "Bonds cut: 3 In–P and 5 In–F. It had 1 of its 3 ligands, and took 2 from other atoms.", "r²SCAN+rVV10": 4.59, "RPBE": 2.5, "rev-vdW-DF2": 3.73, "HSE06": 3.68}, {"member": "6.1 per nm², or 3/2 for each (1×1) cell of the unreconstructed face", "note": "Bonds cut: 3 In–P, 2 F–H and 3 In–F. It had 1 of its 3 ligands, and took 2 from other atoms.", "r²SCAN+rVV10": 4.84, "RPBE": 3.0, "rev-vdW-DF2": 4.13, "HSE06": 4.21}, {"member": "8.2 per nm², or 2 for each (1×1) cell of the unreconstructed face", "note": "Bonds cut: 2 In–P and 3 In–F. It had 3 of its 3 ligands already.", "r²SCAN+rVV10": 3.99, "RPBE": 2.22, "rev-vdW-DF2": 3.38, "HSE06": 3.03}], "agreement": {"margin": 0.03, "all methods": {"on_each_member's_sign": {"agree": 4, "disagree": 0}, "on_each_pair's_order": {"agree": 4, "disagree": 1, "too_close_to_tell": 1}}, "RPBE against r²SCAN+rVV10": {"on_each_member's_sign": {"agree": 4, "disagree": 0}, "on_each_pair's_order": {"agree": 4, "disagree": 1, "too_close_to_tell": 1}, "mean_difference": -1.81, "mean_absolute_difference_as_percent_of_the_mean_size": 40.3, "mean_absolute_difference_in_changes_between_members_as_percent_of_their_mean_size": 66.5}, "rev-vdW-DF2 against r²SCAN+rVV10": {"on_each_member's_sign": {"agree": 4, "disagree": 0}, "on_each_pair's_order": {"agree": 5, "disagree": 1}, "mean_difference": -0.708, "mean_absolute_difference_as_percent_of_the_mean_size": 15.8, "mean_absolute_difference_in_changes_between_members_as_percent_of_their_mean_size": 30.8}, "HSE06 against r²SCAN+rVV10": {"on_each_member's_sign": {"agree": 4, "disagree": 0}, "on_each_pair's_order": {"agree": 5, "disagree": 1}, "mean_difference": -0.817, "mean_absolute_difference_as_percent_of_the_mean_size": 18.2, "mean_absolute_difference_in_changes_between_members_as_percent_of_their_mean_size": 43.0}}}, {"quantity": "the energy to take off PF₃(g), in eV", "methods_and_checks": ["r²SCAN+rVV10. Each value is one local removal from the lowest structure that a search found, with ligands from within 5 Å. What stays behind was only relaxed, so a value is an upper bound, and can jump by several eV between members with the atom that was within reach and how well its hole heals. All the methods share those structures, so their agreement doesn't make such a jump a trend in etching. None has been checked against a measurement. RPBE, rev-vdW-DF2 and HSE06 are single points on the r²SCAN+rVV10 structures and lattice, and of those only rev-vdW-DF2 has dispersion. The cell keeps the untreated lattice, so a modified layer can be strained. Energies have no zero-point, thermal or spin–orbit terms, and none is a barrier."], "members": [{"member": "4.1 per nm², or 1 for each (1×1) cell of the unreconstructed face", "note": "Bonds cut: 2 In–P, 1 P–H and 6 In–F. It had none of its 3 ligands, and took 3 from other atoms.", "r²SCAN+rVV10": 2.82, "RPBE": 0.86, "rev-vdW-DF2": 1.79, "HSE06": 1.82}, {"member": "6.1 per nm², or 3/2 for each (1×1) cell of the unreconstructed face", "note": "Bonds cut: 3 In–P, 1 P–H, 4 In–F and 1 F–H. It had none of its 3 ligands, and took 3 from other atoms.", "r²SCAN+rVV10": 2.55, "RPBE": 0.95, "rev-vdW-DF2": 1.73, "HSE06": 1.68}, {"member": "8.2 per nm², or 2 for each (1×1) cell of the unreconstructed face", "note": "Bonds cut: 1 In–P, 2 P–H and 6 In–F. It had none of its 3 ligands, and took 3 from other atoms.", "r²SCAN+rVV10": 2.75, "RPBE": 1.42, "rev-vdW-DF2": 2.11, "HSE06": 1.87}], "agreement": {"margin": 0.03, "all methods": {"on_each_member's_sign": {"agree": 3, "disagree": 0}, "on_each_pair's_order": {"agree": 1, "disagree": 2}}, "RPBE against r²SCAN+rVV10": {"on_each_member's_sign": {"agree": 3, "disagree": 0}, "on_each_pair's_order": {"agree": 1, "disagree": 2}, "mean_difference": -1.63, "mean_absolute_difference_as_percent_of_the_mean_size": 60.2, "mean_absolute_difference_in_changes_between_members_as_percent_of_their_mean_size": 233.3}, "rev-vdW-DF2 against r²SCAN+rVV10": {"on_each_member's_sign": {"agree": 3, "disagree": 0}, "on_each_pair's_order": {"agree": 2, "disagree": 1}, "mean_difference": -0.83, "mean_absolute_difference_as_percent_of_the_mean_size": 30.7, "mean_absolute_difference_in_changes_between_members_as_percent_of_their_mean_size": 144.4}, "HSE06 against r²SCAN+rVV10": {"on_each_member's_sign": {"agree": 3, "disagree": 0}, "on_each_pair's_order": {"agree": 2, "disagree": 1}, "mean_difference": -0.917, "mean_absolute_difference_as_percent_of_the_mean_size": 33.9, "mean_absolute_difference_in_changes_between_members_as_percent_of_their_mean_size": 48.1}}}]}